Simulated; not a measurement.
{"formula": "In2Sn3Bi2", "space_group": "Pnnm", "property": "orbital make-up of the electronic states", "method": {"name": "r²SCAN+rVV10, with Löwdin's projections of the states", "program": "our DFT code", "known_error": "In our tests on 61 crystals, our DFT code and VASP agreed within 0.05 eV on a centre and 1 point on a share nine times in ten, but another choice of orbitals often changes a share by 10 to 60% of itself, and typically moves a centre by 0.1 eV, or by 0.3 for an early metal's d and 0.7 for a metal's p."}, "notes": ["Our DFT code projects the states on free atoms' orbitals, made orthogonal by Löwdin's method, and our own script averages over energy, so counts and shares are approximate.", "A shell's centre is the mean energy of the middle 80% of its filled states, over all its element's atoms, and its marks are the means around their 10% and 90% points. Its count includes its share of the bonds, so a formally empty shell has one too.", "Energies are from the Fermi level, and states are counted down to −17 eV. A shell may have gaps between its marks, so its centre is a mean and needn't be a level. Weight in a distant band can pull a mark far out, and the centre too.", "Densities of states are of both spins, and are converged to about 5%, except beside narrow peaks and in dips. Those at the Fermi level are averaged over about 0.1 eV, so beside a steep edge they take in its tail.", "The rest of the states lies in shells that aren't named, such as most elements' outer s, or in no orbital, as between the atoms.", "These states are calculated without spin–orbit coupling, which would split Bi 6p, In 5p and Sn 5p."], "values": {"filled_shells": {"In 5s": {"electrons_per_atom": 1.4, "centre_eV": -4.88, "lower_mark_eV": -8.3, "upper_mark_eV": -1.2}, "In 5p": {"electrons_per_atom": 1.7, "centre_eV": null, "lower_mark_eV": null, "upper_mark_eV": -0.6}, "Sn 5s": {"electrons_per_atom": 1.6, "centre_eV": -6.82, "lower_mark_eV": -9.4, "upper_mark_eV": -2.0}, "Sn 5p": {"electrons_per_atom": 2.4, "centre_eV": -3.03, "lower_mark_eV": -8.1, "upper_mark_eV": -0.6}, "Bi 6s": {"electrons_per_atom": 1.8, "centre_eV": -10.78, "lower_mark_eV": -12.3, "upper_mark_eV": -5.1}, "Bi 6p": {"electrons_per_atom": 2.9, "centre_eV": -2.76, "lower_mark_eV": -7.1, "upper_mark_eV": -0.5}}, "states_at_the_fermi_level_per_eV_per_atom": 0.44, "mean_states_per_eV_per_atom_in_ranges_from_the_fermi_level": {"−1.5 to 0 eV": 0.53, "−0.3 to 0 eV": 0.48, "0 to 0.3 eV": 0.5, "0 to 1.5 eV": 0.52}, "shares_at_the_fermi_level_percent": {"Bi 6p": 34, "Sn 5p": 33, "In 5p": 15, "In 5s": 7, "Sn 5s": 6, "Bi 6s": 1, "the rest": 3}, "states_at_the_fermi_level_per_eV_per_atom_of_its_element": {"In 5s": 0.11, "In 5p": 0.23, "Sn 5s": 0.066, "Sn 5p": 0.34, "Bi 6s": 0.023, "Bi 6p": 0.53}}, "structure": {"cell": {"a": 6.618, "b": 10.668, "c": 5.667}, "sites": [["In", "4g", 0.1807, 0.2711, 0], ["Sn", "2a", 0, 0, 0], ["Sn", "4g", 0.4115, 0.8629, 0], ["Bi", "4g", 0.2836, 0.578, 0]], "relaxed_in": "r²SCAN+rVV10", "starting_structure": "a calculated one from the Alexandria database"}, "ground_state": {"method": "r²SCAN+rVV10", "program": "our DFT code", "energy_above_hull_meV_per_atom": 138, "magnetic_order": "none"}, "notes_on_the_results": {"notes": ["Part of In 5p lies far down, among the s bands, which pull its lower mark down to −10.4 eV, and can pull its centre too, which comes out at −3.89 eV, so neither is given as a value.", "Within 1.5 eV of the Fermi level the density of states, per eV and atom and averaged over about 0.1 eV, is highest (0.58) at +0.50 eV. Within 1.5 eV of the Fermi level it is lowest (0.44) at the Fermi level.", "The remaining notes are on the crystal's structure and ground state.", "The crystal's relaxation began in space group P2_1/c with 14 atoms in the primitive cell, and ended within 0.03 Å of the higher symmetry of space group Pnnm."]}, "run_times": {"this_property": ["Our DFT code, r²SCAN+rVV10 single point with density of states (14 atoms, 144 k-points, 720-point k-mesh for the density of states): 83 s on 16 vCPUs (AMD EPYC)."]}}